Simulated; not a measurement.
{"series": "NH at the O vacancy of amorphous SiO₂ in a stack of SiO₂ on the polar faces of 4H-SiC, by its depth at interface 1, the Si face, (0001), of 4H-SiC under SiO₂", "what_changes": "its depth, and with it the local bonds and strain, which differ from site to site", "about": "These values are gathered from the members' own records, and the series may have further members that aren't given here. A pair of members is compared in the methods that have both. The methods disagree on it if two put it in opposite orders, each by more than any stated margin, and it's otherwise too close to tell if one is within that margin. Signs are counted likewise. A percentage is null where the mean size is within the margin. Agreement between methods doesn't show that they're right.", "quantities": [{"quantity": "the binding energy against the free atoms or radicals, in eV, with the Fermi level at mid-gap in 4H-SiC", "methods_and_checks": ["Plane-wave PAW DFT, with waves that fade out about a cutoff of 510 eV and end at 561, the one k-point (¼, ¼, ¼) and 0.01 eV of Gaussian smearing. The meta-GGA r²SCAN and the screened hybrid HSE06 each relaxed all the atoms, at a fixed lattice. The learned potential PET-MAD proposed the forms. Each defect is in its lowest held charge, and a group such as OH is whole unless a note says otherwise. A layer's band edges are calculated apart, in the same functional on a k-mesh, and lined up by the potential at its inner atoms. They are the bulk material's, and lack a thin layer's confinement, though a monolayer's are those of the lone sheet. A crystal's have r²SCAN's shift from spin–orbit coupling, which nothing else has, and a glass's lie in the tails of its bands. Against 10 measured activation energies of H₂'s reaction with dangling bonds and of the H's loss, with zero-point terms, HSE06 was 0.35 eV off on average (16% of their size). That missed our marks, but beat predicting no change between like cases. The others' mean misses were: HISS 0.36 eV (17%), r²SCAN 0.39 eV (18%). At the Si and Ge of a channel, its barriers counted from H₂ in the gas were on average 0.33 eV too low (21%), and its energies to free an H atom 0.48 eV too high (18%). Some of the measured barriers count from H₂ dissolved in the oxide, which could move that first error by 0.1 eV (6%) either way. Those are all in Si, SiGe, SiC or SiO₂, and no other material's, passivant's or step's energy was checked. r²SCAN's anharmonic X–H stretches were on average 2.6% from 12 measured ones, some of them on free surfaces. That failed our check, as it did no better between like cases than predicting no change. Against 10 measured levels of dangling bonds at Si and SiC under SiO₂, HSE06 was 0.58 eV off on average (28% of the gap). That failed our check, as it did no better between like cases than predicting no change. On Si its +1/0 levels were on average 0.31 eV too low (28%), and its 0/−1 levels 0.13 eV too high (12%). On SiC those of a C adatom over a second-layer C, which may not be the measured centre, were 2.01 eV too high (62%). On the hollow site, which was tried afterwards, its +1/0 level was 0.43 eV too low (13%), and its 0/−1 level 0.92 eV too high (28%). Against 46 measured levels of main-group defects in bulk crystals, placed in the middle of such stacks' channels, HSE06 gave a value for 43, and was 0.13 eV off on average (7% of the gap). That missed our marks, but beat predicting no change between like cases. Against 24 measured levels of transition metals placed likewise, HSE06 was 0.18 eV off on average (13% of the gap). That passed our check. Against 9 measured levels in insulators, which are less surely assigned, HSE06 gave a value for 7, and was 0.54 eV off on average (8% of the insulator's calculated gap), mostly too low. That missed our marks, but beat predicting no change between like cases. Against 36 measured valence offsets at insulators, HSE06 was 0.73 eV off on average (36% of their size), mostly too low. That missed our marks, but beat predicting no change between like cases. HSE06's isotropic hyperfine couplings were a median of 22% from 9 measured ones. That missed our marks, but beat predicting no change between like cases. For SiO₂ on the polar faces of 4H-SiC, the HSE06 barrier for holes from 4H-SiC into amorphous SiO₂, at its (0001) face, is 0.64 eV (23%) under the median of 4 laboratories' measurements, which span 1.1 eV. For SiO₂ on the polar faces of 4H-SiC, the HSE06 barrier for electrons from the valence edge of 4H-SiC into amorphous SiO₂, at its (0001) face, is 0.72 eV (12%) under one laboratory's measurement."], "members": [{"member": "at a depth of 0.9 Å (O253, which was bonded to two Si)", "HSE06": 6.08, "HISS": 6.29, "r²SCAN": 6.16}, {"member": "at a depth of 2.6 Å (O278, which was bonded to two Si)", "note": "In HSE06's charge +2 the group has come apart, as H284 has left it. In HSE06's charge +1 the group has come apart, as H284 has left it. In HSE06's charge −1 the group has come apart, as H284 has left it. In HSE06's charge −2 the group has come apart, as H284 has left it. With the passivant: In HSE06 these atoms have left their sites in the clean stack, by up to 2.1 Å: in charge +2, +1, −1 and −2, C181. The energies and levels of such a charge include that rearrangement. With the passivant: In HSE06's charge +2 and +1 the defect's rebonding has left Si176 short of a bond, about 4 Å away and 0.8 Å into the 4H-SiC from interface 1, the Si face, (0001), of 4H-SiC under SiO₂. In charge +1 an unpaired electron is centred there. In HSE06's charge −2 the defect's rebonding has left Si178 short of a bond, about 3 Å away and 0.5 Å into the 4H-SiC from interface 1, the Si face, (0001), of 4H-SiC under SiO₂. A carrier on such an atom counts as staying at the defect, but the place given and the model of the images don't follow it there. ", "HSE06": 6.18, "HISS": 6.37, "r²SCAN": 6.33}, {"member": "at a depth of 3.1 Å (O232, which was bonded to two Si)", "HSE06": 6.87, "HISS": 7.13, "r²SCAN": 6.98}, {"member": "at a depth of 5.0 Å (O221, which was bonded to two Si)", "HSE06": 6.99, "HISS": 7.26, "r²SCAN": 7.08}], "agreement": {"margin": 0.05, "all methods": {"on_each_member's_sign": {"agree": 4, "disagree": 0}, "on_each_pair's_order": {"agree": 6, "disagree": 0}}, "HISS against HSE06": {"on_each_member's_sign": {"agree": 4, "disagree": 0}, "on_each_pair's_order": {"agree": 6, "disagree": 0}, "mean_difference": 0.232, "mean_absolute_difference_as_percent_of_the_mean_size": 3.6, "mean_absolute_difference_in_changes_between_members_as_percent_of_their_mean_size": 8.5}, "r²SCAN against HSE06": {"on_each_member's_sign": {"agree": 4, "disagree": 0}, "on_each_pair's_order": {"agree": 6, "disagree": 0}, "mean_difference": 0.108, "mean_absolute_difference_as_percent_of_the_mean_size": 1.6, "mean_absolute_difference_in_changes_between_members_as_percent_of_their_mean_size": 6.7}}}, {"quantity": "the energy that passivation takes up, in eV, with atoms exchanged with their elements and the Fermi level at mid-gap in 4H-SiC", "methods_and_checks": ["Plane-wave PAW DFT, with waves that fade out about a cutoff of 510 eV and end at 561, the one k-point (¼, ¼, ¼) and 0.01 eV of Gaussian smearing. The meta-GGA r²SCAN and the screened hybrid HSE06 each relaxed all the atoms, at a fixed lattice. The learned potential PET-MAD proposed the forms. Each defect is in its lowest held charge, and a group such as OH is whole unless a note says otherwise. A layer's band edges are calculated apart, in the same functional on a k-mesh, and lined up by the potential at its inner atoms. They are the bulk material's, and lack a thin layer's confinement, though a monolayer's are those of the lone sheet. A crystal's have r²SCAN's shift from spin–orbit coupling, which nothing else has, and a glass's lie in the tails of its bands. Against 10 measured activation energies of H₂'s reaction with dangling bonds and of the H's loss, with zero-point terms, HSE06 was 0.35 eV off on average (16% of their size). That missed our marks, but beat predicting no change between like cases. The others' mean misses were: HISS 0.36 eV (17%), r²SCAN 0.39 eV (18%). At the Si and Ge of a channel, its barriers counted from H₂ in the gas were on average 0.33 eV too low (21%), and its energies to free an H atom 0.48 eV too high (18%). Some of the measured barriers count from H₂ dissolved in the oxide, which could move that first error by 0.1 eV (6%) either way. Those are all in Si, SiGe, SiC or SiO₂, and no other material's, passivant's or step's energy was checked. r²SCAN's anharmonic X–H stretches were on average 2.6% from 12 measured ones, some of them on free surfaces. That failed our check, as it did no better between like cases than predicting no change. Against 10 measured levels of dangling bonds at Si and SiC under SiO₂, HSE06 was 0.58 eV off on average (28% of the gap). That failed our check, as it did no better between like cases than predicting no change. On Si its +1/0 levels were on average 0.31 eV too low (28%), and its 0/−1 levels 0.13 eV too high (12%). On SiC those of a C adatom over a second-layer C, which may not be the measured centre, were 2.01 eV too high (62%). On the hollow site, which was tried afterwards, its +1/0 level was 0.43 eV too low (13%), and its 0/−1 level 0.92 eV too high (28%). Against 46 measured levels of main-group defects in bulk crystals, placed in the middle of such stacks' channels, HSE06 gave a value for 43, and was 0.13 eV off on average (7% of the gap). That missed our marks, but beat predicting no change between like cases. Against 24 measured levels of transition metals placed likewise, HSE06 was 0.18 eV off on average (13% of the gap). That passed our check. Against 9 measured levels in insulators, which are less surely assigned, HSE06 gave a value for 7, and was 0.54 eV off on average (8% of the insulator's calculated gap), mostly too low. That missed our marks, but beat predicting no change between like cases. Against 36 measured valence offsets at insulators, HSE06 was 0.73 eV off on average (36% of their size), mostly too low. That missed our marks, but beat predicting no change between like cases. HSE06's isotropic hyperfine couplings were a median of 22% from 9 measured ones. That missed our marks, but beat predicting no change between like cases. For SiO₂ on the polar faces of 4H-SiC, the HSE06 barrier for holes from 4H-SiC into amorphous SiO₂, at its (0001) face, is 0.64 eV (23%) under the median of 4 laboratories' measurements, which span 1.1 eV. For SiO₂ on the polar faces of 4H-SiC, the HSE06 barrier for electrons from the valence edge of 4H-SiC into amorphous SiO₂, at its (0001) face, is 0.72 eV (12%) under one laboratory's measurement."], "members": [{"member": "at a depth of 0.9 Å (O253, which was bonded to two Si)", "HSE06": -2.61, "HISS": -2.99, "r²SCAN": -2.7}, {"member": "at a depth of 2.6 Å (O278, which was bonded to two Si)", "note": "In HSE06's charge +2 the group has come apart, as H284 has left it. In HSE06's charge +1 the group has come apart, as H284 has left it. In HSE06's charge −1 the group has come apart, as H284 has left it. In HSE06's charge −2 the group has come apart, as H284 has left it. With the passivant: In HSE06 these atoms have left their sites in the clean stack, by up to 2.1 Å: in charge +2, +1, −1 and −2, C181. The energies and levels of such a charge include that rearrangement. With the passivant: In HSE06's charge +2 and +1 the defect's rebonding has left Si176 short of a bond, about 4 Å away and 0.8 Å into the 4H-SiC from interface 1, the Si face, (0001), of 4H-SiC under SiO₂. In charge +1 an unpaired electron is centred there. In HSE06's charge −2 the defect's rebonding has left Si178 short of a bond, about 3 Å away and 0.5 Å into the 4H-SiC from interface 1, the Si face, (0001), of 4H-SiC under SiO₂. A carrier on such an atom counts as staying at the defect, but the place given and the model of the images don't follow it there. ", "HSE06": -2.71, "HISS": -3.07, "r²SCAN": -2.87}, {"member": "at a depth of 3.1 Å (O232, which was bonded to two Si)", "HSE06": -3.4, "HISS": -3.82, "r²SCAN": -3.53}, {"member": "at a depth of 5.0 Å (O221, which was bonded to two Si)", "HSE06": -3.52, "HISS": -3.96, "r²SCAN": -3.63}], "agreement": {"margin": 0.05, "all methods": {"on_each_member's_sign": {"agree": 4, "disagree": 0}, "on_each_pair's_order": {"agree": 6, "disagree": 0}}, "HISS against HSE06": {"on_each_member's_sign": {"agree": 4, "disagree": 0}, "on_each_pair's_order": {"agree": 6, "disagree": 0}, "mean_difference": -0.4, "mean_absolute_difference_as_percent_of_the_mean_size": 13.1, "mean_absolute_difference_in_changes_between_members_as_percent_of_their_mean_size": 8.2}, "r²SCAN against HSE06": {"on_each_member's_sign": {"agree": 4, "disagree": 0}, "on_each_pair's_order": {"agree": 6, "disagree": 0}, "mean_difference": -0.123, "mean_absolute_difference_as_percent_of_the_mean_size": 4.0, "mean_absolute_difference_in_changes_between_members_as_percent_of_their_mean_size": 6.7}}}]}